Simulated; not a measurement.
{"formula": "ScCoSi3", "space_group": "I4mm", "property": "optical response and colour of a metal", "method": {"name": "r²SCAN", "program": "dft", "known_error": "In our tests on 21 metals, its reflectance near 633 nm missed the measured one by 4 percentage points in the median, but by 19 to 28 in copper, TiN and AuAl₂, and in an earlier test by 38 in VN."}, "notes": ["The spectrum is that of independent particles, without local fields or spin–orbit coupling. The free electrons' damping isn't calculated, but taken as 0.1 eV. The transitions between bands are smeared by 0.1 eV, and their lifetimes, which would smooth peaks and dips, are left out.", "A reflectance is a flat surface's at normal incidence, and the colour is that of its mirror reflection in daylight. They and ε are means over polarisations. The film is free-standing and has that mean ε, and the sunlight is AM1.5G. The sphere is far smaller than the wavelength, and a value for a range is a mean over photon energy.", "The lowest plasmon is taken as the first energy at which ε₁ rises through zero with an ε₂ under 2, or under 5 if that zero is sharp. The strongest peak of energy loss can lie far higher. Over 8 eV ε₁ often grazes zero, so the plasmon can be many eV wide, and another zero could have counted. Its energy hasn't been tested against measurement.", "The remaining notes are on the crystal's structure and ground state.", "r²SCAN puts the magnetic metals Cr, Fe and Co too low in energy beside many of their compounds, so one that has been made can seem unstable, most of all where that element is among its competing phases."], "caution": "The crystal's structure or ground state is in some doubt; see the notes after the results.", "structure": {"cell": {"a": 3.92, "c": 9.428}, "sites": [["Sc", "2a", 0, 0, 0], ["Co", "2a", 0, 0, 0.343], ["Si", "2a", 0, 0, 0.57], ["Si", "4b", 0, 0.5, 0.2386]], "relaxed_in": "r²SCAN", "starting_structure": "a calculated one from the Alexandria database"}, "values": {"unscreened_plasma_energy_of_free_electrons_eV": 4.05, "least_unscreened_plasma_energy_over_polarisations_eV": 3.44, "polarisation_of_plasmon_and_onset": "across c", "lowest_plasmon_eV": 18.22, "interband_onset_eV": null, "reflectance_percent": {"450 nm": 57, "550 nm": 59, "633 nm": 60, "650 nm": 60}, "permittivity_at_633_nm": {"ε1": -0.46, "ε2": 30}, "interband_ε2": {"0.5 eV": 48, "0.75 eV": 34, "1 eV": 27, "1.25 eV": 33, "1.5 eV": 39, "2 eV": 29, "3 eV": 18, "5 eV": 11}, "plasmonic_quality_−ε1/ε2_at_633_nm": 0.02, "colour_CIELAB": {"L*": 81, "a*": 1, "b*": 2, "C*": 2}, "sunlight_absorbed_by_an_opaque_piece_percent": 41, "daylight_through_a_10_nm_film_percent": 17, "width_of_hyperbolic_range_eV": 0.0, "absorption_of_a_small_sphere_in_water_um2_per_um3": {"400 to 700 nm": 11, "700 to 1350 nm": 3.5}, "mean_interband_ε2_from_800_to_2500_nm": 35}, "ground_state": {"method": "r²SCAN", "program": "dft", "energy_above_hull_meV_per_atom": 85, "magnetic_order": "none"}, "notes_on_the_results": {"notes": ["The free electrons' plasma energy is 4.05 eV (4.3 across c and 3.4 along c). The plasmon is given for light polarised across c, where the crystal conducts best. That polarisation's ε₁ first rises through zero at 0.84 eV, but with an ε₂ of 31 that is too damped to count as a plasmon. The lowest zero that is sharp, or has little loss, is the plasmon at 18.22 eV.", "Up to 8 eV, the mean ε₂ of the transitions between bands has local peaks of 49 at 0.5 eV and 39 at 1.6 eV. For light polarised across c, the ε₂ of the transitions between bands is already over 1 at 0.3 eV, the lowest energy that is looked at, so no onset is given. A clear window, in which it stays under 1 just above the plasmon, is looked for only where the plasmon lies under 5 eV.", "At 633 nm, by axis, ε is −4.0 + 34i across c and 6.6 + 23i along c. Depending on the polarisation, it reflects 64% across c and 52% along c, a contrast of 12 points.", "The absorption of a small sphere of it in water has no strong, clear peak between 0.5 and 5 eV, but rises to 50 μm² per μm³ by 5 eV. The sphere's plasmon needs ε₁ near −3.5 and a small ε₂.", "From 1.71 eV to 3.09 eV, ε₁ is negative for one polarisation and positive for another, and that is the widest of several such stretches. But to count as hyperbolic it has to be larger in size than ε₂ in both, and no such range is 0.05 eV wide. Within that stretch it comes nearest at 2.76 eV, where ε is −7.1 + 19i across c and 5.3 + 20i along c.", "The remaining notes are on the crystal's structure and ground state.", "Another structure of this formula, one built by analogy with a form of ScNiSi₃, in space group Cmmm, lies 66 meV per atom below the crystal."]}, "run_times": {"this_property": ["r²SCAN single point with independent-particle optics (5 atoms, 864 k-points, 54 bands, k·p interpolation between the k-points): 38 s on 4 vCPUs (Intel Xeon)."]}}